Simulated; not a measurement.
{"formula": "Sc2ZrAl2", "space_group": "Cmcm", "property": "relaxed structure and formation energy", "method": {"name": "r²SCAN", "program": "dft", "known_error": "On alloys and other crystals with few anions or none in our tests, it missed measured formation enthalpies by 0.05 eV per atom and volumes by 1.5% on average. Its competing phases and elements may have used any of our builds. Put on one zero, their energies agreed within 0.13 meV per atom in nine of ten, but about one magnetic run in fifty ended in another state."}, "notes": ["A learned potential took the relaxation's first steps, and DFT finished it. No distortion of lower symmetry was looked for, except any that an order of spins or orbitals brings, so the crystal may be unstable against one.", "The hull is built from a list of measured and predicted phases of these elements, in the same method. Most of those were relaxed by a learned potential and then loosely by DFT, which in a few left the potential's cell as it was.", "In our tests the cohesive energies of 22 transition metals missed by 0.4 eV per atom on average, and a compound carries its elements' errors in proportion.", "The states at the Fermi level are averaged over about 0.1 eV.", "A label such as Sc1 counts that element's sites, in the structure's order.", "The formation energy is relative to hcp Sc (ferromagnetic in r²SCAN, unlike the real metal; the moments lower that metal by about 40 meV per Sc atom), ω-Zr (lower in r²SCAN than its usual form) and fcc Al.", "Our list of phases has no other structure of this formula, so none was compared."], "caution": "Some of these results are doubtful; see the notes after them.", "values": {"formation_energy_eV_per_atom": -0.393, "energy_above_hull_meV_per_atom": 51, "cohesive_energy_eV_per_atom": 4.58, "band_gap_eV": 0.0, "states_at_fermi_level_per_eV_per_atom": 0.27, "unenhanced_sommerfeld_coefficient_mJ_per_K2_per_mol_of_atoms": 0.63, "density_g_per_cm3": 3.86, "volume_Å3_per_atom": 20.22, "magnetic_order": "antiferromagnetic", "kind_of_order_is_decided_in_this_method": true, "net_moment_μB_per_formula_unit": 0.0, "dimensions_of_bonding": 3, "is_polar": false, "nearest_neighbours_Å": {"Sc–Al": 2.97, "Zr–Al": 2.98, "Sc–Sc": 2.99}, "neighbours": {"Sc1": "8 Al (2 at 2.97, 4 at 2.98 and 2 at 3.07 Å), 2 Zr at 3.08 Å and 2 Sc at 3.09 Å [cuboctahedron]", "Sc2": "4 Sc at 2.99 Å, 4 Al (2 at 2.99 and 2 at 3.28 Å) and 4 Zr (2 at 3.19 and 2 at 3.28 Å) [cuboctahedron]", "Zr": "6 Al at 2.98 Å and 6 Sc (2 at 3.08, 2 at 3.19 and 2 at 3.28 Å) [cuboctahedron]", "Al1": "6 Sc (2 at 2.97 and 4 at 2.98 Å), 2 Zr at 2.98 Å and 4 Al (2 at 3.08 and 2 at 3.18 Å) [cuboctahedron]", "Al2": "4 Zr at 2.98 Å, 6 Sc (2 at 2.99, 2 at 3.07 and 2 at 3.28 Å) and 2 Al at 3.18 Å [cuboctahedron]"}, "lowest_mixture_of_other_formulas": [{"formula": "Sc2Al", "space_group": "P6_3/mmc", "share_of_atoms": 0.45, "formation_energy_eV_per_atom": -0.376, "structure_is_from": "the Materials Project"}, {"formula": "Zr4Al3", "space_group": "P6/mmm", "share_of_atoms": 0.35, "formation_energy_eV_per_atom": -0.512, "structure_is_from": "the Materials Project"}, {"formula": "ScAl", "space_group": "Pbam", "share_of_atoms": 0.2, "formation_energy_eV_per_atom": -0.479, "structure_is_from": "OQMD"}], "energy_above_that_mixture_meV_per_atom": 51}, "structure": {"cell": {"a": 4.048, "b": 22.882, "c": 4.365}, "sites": [["Sc", "4c", 0, 0.0477, 0.25], ["Sc", "4c", 0, 0.2445, 0.25], ["Zr", "4c", 0, 0.8571, 0.25], ["Al", "4c", 0, 0.4525, 0.25], ["Al", "4c", 0, 0.6484, 0.25]], "relaxed_in": "r²SCAN", "before_relaxation": {"source": "a calculated one from the Alexandria database", "space_group": "Cmcm", "cell": {"a": 4.032, "b": 22.891, "c": 4.38}, "sites": [["Sc", "4c", 0, 0.0478, 0.25], ["Sc", "4c", 0, 0.2451, 0.25], ["Zr", "4c", 0, 0.8566, 0.25], ["Al", "4c", 0, 0.4525, 0.25], ["Al", "4c", 0, 0.6488, 0.25]]}}, "notes_on_the_results": {"notes": ["Only some starts reach its moments, and DFT often gives such a metal moments that the real one lacks, so this one's may not be real.", "In its magnetic order, a distortion shifts atoms by up to 0.01 Å, which is averaged out in the structure that is given.", "It has no gap, as the valence and conduction bands overlap, by at least 0.30 eV."]}, "run_times": {"relaxation_and_ground_state": ["The learned potential PET-MAD, first guess at the structure, which DFT may not use (10 atoms): 16 s on 4 vCPUs (AMD EPYC).", "r²SCAN single point, 6 runs (10 atoms): from 9 s (160 k-points, light settings) to 25 s (160 k-points, spin-polarised, light settings) on 4 vCPUs (AMD EPYC), summing to 1.8 min.", "r²SCAN single point, 10 runs (spin-polarised): from 10 s (20 atoms, 80 k-points, light settings) to 69 s (20 atoms, 144 k-points, light settings) on 16 vCPUs (AMD EPYC), summing to 4.0 min.", "r²SCAN relaxation, 2 runs (spin-polarised): 23 s (10 atoms, 200 k-points, 6 steps) and 68 s (20 atoms, 240 k-points, 5 steps) on 16 vCPUs (AMD EPYC).", "r²SCAN single point with band energies, 3 runs (20 atoms, 240 k-points, spin-polarised): from 38 s (bands at 29 k-points) to 59 s (bands at 177 k-points) on 16 vCPUs (AMD EPYC), summing to 2.3 min.", "Together these used 2.2 vCPU-hours."]}}